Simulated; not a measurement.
{"formula": "Ta2PtSe4S2", "space_group": "C2/m", "property": "orbital make-up of the electronic states", "method": {"name": "r²SCAN+rVV10, with Löwdin's projections of the states", "program": "our DFT code", "known_error": "In our tests on 61 crystals, our DFT code and VASP agreed within 0.05 eV on a centre and 1 point on a share nine times in ten, but another choice of orbitals often changes a share by 10 to 60% of itself, and typically moves a centre by 0.1 eV, or by 0.3 for an early metal's d and 0.7 for a metal's p."}, "notes": ["Our DFT code projects the states on free atoms' orbitals, made orthogonal by Löwdin's method, and our own script averages over energy, so counts and shares are approximate.", "A shell's centre is the mean energy of the middle 80% of its filled states, over all its element's atoms, and its marks are the means around their 10% and 90% points. Its count includes its share of the bonds, so a formally empty shell has one too.", "Energies are from the Fermi level, and states are counted down to −12 eV, or −17 for Ta 5d, Se 4p and S 3p. A shell may have gaps between its marks, so its centre is a mean and needn't be a level. Weight in a distant band can pull a mark far out, and the centre too.", "Densities of states are of both spins, and are converged to about 5%, except beside narrow peaks and in dips. Those at the Fermi level are averaged over about 0.1 eV, so beside a steep edge they take in its tail.", "The rest of the states lies in shells that aren't named, such as most elements' outer s, or in no orbital, as between the atoms. Most metals' empty p shells aren't projected on, so their neighbours' counts and shares take in part of that weight.", "These states are calculated without spin–orbit coupling, which would split Pt 5d, Se 4p and Ta 5d."], "structure": {"cell": {"a": 12.546, "b": 3.358, "c": 10.329, "beta": 117.07}, "sites": [["Pt", "2a", 0, 0, 0], ["Ta", "4i", 0.3157, 0, 0.7015], ["Se", "4i", 0.0085, 0, 0.2424], ["Se", "4i", 0.2191, 0, 0.1284], ["S", "4i", 0.3314, 0, 0.4589]], "relaxed_in": "r²SCAN+rVV10", "starting_structure": "a calculated one from the Open Quantum Materials Database"}, "values": {"filled_shells": {"Pt 5d": {"electrons_per_atom": 8.7, "centre_eV": -3.39, "lower_mark_eV": -5.7, "upper_mark_eV": -1.4}, "Ta 5d": {"electrons_per_atom": 3.7, "centre_eV": null, "lower_mark_eV": null, "upper_mark_eV": -1.4}, "Se 4p": {"electrons_per_atom": 4.3, "centre_eV": -3.53, "lower_mark_eV": -6.0, "upper_mark_eV": -1.4}, "S 3p": {"electrons_per_atom": 4.5, "centre_eV": -3.58, "lower_mark_eV": -6.0, "upper_mark_eV": -1.3}}, "states_at_the_fermi_level_per_eV_per_atom": 0.15, "mean_states_per_eV_per_atom_in_ranges_from_the_fermi_level": {"−1.5 to 0 eV": 0.41, "−0.3 to 0 eV": 0.12, "0 to 0.3 eV": 0.14, "0 to 1.5 eV": 0.26}, "shares_at_the_fermi_level_percent": {"Ta 5d": 49, "Se 4p": 22, "Pt 5d": 10, "S 3p": 9, "the rest": 10}, "states_at_the_fermi_level_per_eV_per_atom_of_its_element": {"Pt 5d": 0.13, "Ta 5d": 0.33, "Se 4p": 0.076, "S 3p": 0.058}}, "ground_state": {"method": "r²SCAN+rVV10", "program": "our DFT code", "energy_above_hull_meV_per_atom": 14, "magnetic_order": "none"}, "notes_on_the_results": {"notes": ["Part of Ta 5d lies far down, among the s bands, which pull its lower mark down to −10.4 eV, and can pull its centre too, which comes out at −3.90 eV, so neither is given as a value.", "Within 1.5 eV of the Fermi level the density of states, per eV and atom and averaged over about 0.1 eV, is highest (1.24) at the lower end of that range. Within 1.5 eV of the Fermi level it is lowest (0.083) at −0.30 eV."]}, "run_times": {"this_property": ["Our DFT code, r²SCAN+rVV10 single point with density of states (9 atoms, 11×11×11 k-mesh, 21×21×21 k-mesh for the density of states): 4.0 min on 16 vCPUs (AMD EPYC)."]}}